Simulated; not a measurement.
{"series": "insertion in a surface bond, as the crystal changes (reaction: SiCl₂(g) + Cl* → SiCl₃*; face: (001)-2×1; cover of the other sites: Cl; strain: that of growth on Si; at a surface Si atom)", "what_changes": "the crystal", "about": "These values are gathered from the members' own records, and the series may have further members that aren't given here. A pair of members is compared in the methods that have both. The methods disagree on it if two put it in opposite orders, each by more than any stated margin, and it's otherwise too close to tell if one is within that margin. Signs are counted likewise. A percentage is null where the mean size is within the margin. Agreement between methods doesn't show that they're right.", "quantities": [{"quantity": "the barrier from the lowest earlier minimum on the surface to the saddle, in eV", "methods_and_checks": ["Plane-wave PAW DFT on slabs in the DFT code, with no zero-point terms. A learned potential proposed the structures, r²SCAN+rVV10 converged them, and any other method is a single point on those. This sort of step hasn't been checked against measurements. Where 17 of our saddles' energies from the gas were set against experiments, mostly for small molecules on silicon and metals, r²SCAN+rVV10 was off by 0.38 eV on average (70% of their mean size), and too low in 16. On the same structures the error was 0.30 eV (55%) in rev-vdW-DF2, 0.28 eV (51%) in RPBE. RPBE has no dispersion term, so can put a state that dispersion binds, as it does a large adsorbed molecule, far too high. The methods' agreement is therefore also counted without it. A value “on a cluster” is a hybrid's on the slab, corrected to the named method on a cluster that is cut from it, and so isn't independent of that hybrid's."], "members": [{"member": "Si", "r²SCAN+rVV10": 0.31, "CCSD(T) on a cluster": 0.54, "HSE06-D3(BJ)": 0.33, "rev-vdW-DF2": 0.37, "RPBE": 0.85, "ωB97M-V": 0.53}, {"member": "Si₀.₅Ge₀.₅", "r²SCAN+rVV10": 0.33, "CCSD(T) on a cluster": 0.55, "HSE06-D3(BJ)": 0.34, "rev-vdW-DF2": 0.37, "RPBE": 0.81, "ωB97M-V": 0.52}, {"member": "Si₀.₇₅Ge₀.₂₅", "r²SCAN+rVV10": 0.28, "CCSD(T) on a cluster": 0.51, "HSE06-D3(BJ)": 0.29, "rev-vdW-DF2": 0.33, "RPBE": 0.81, "ωB97M-V": 0.49}], "agreement": {"margin": 0.03, "all methods but CCSD(T) on a cluster and RPBE": {"on_each_member's_sign": {"agree": 3, "disagree": 0}, "on_each_pair's_order": {"agree": 0, "disagree": 0, "too_close_to_tell": 3}}, "all methods": {"on_each_member's_sign": {"agree": 3, "disagree": 0}, "on_each_pair's_order": {"agree": 0, "disagree": 0, "too_close_to_tell": 3}}, "HSE06-D3(BJ) against r²SCAN+rVV10": {"on_each_member's_sign": {"agree": 3, "disagree": 0}, "on_each_pair's_order": {"agree": 1, "disagree": 0, "too_close_to_tell": 2}, "mean_difference": 0.0133, "mean_absolute_difference_as_percent_of_the_mean_size": 4.3, "mean_absolute_difference_in_changes_between_members_as_percent_of_their_mean_size": 20.0}, "rev-vdW-DF2 against r²SCAN+rVV10": {"on_each_member's_sign": {"agree": 3, "disagree": 0}, "on_each_pair's_order": {"agree": 1, "disagree": 0, "too_close_to_tell": 2}, "mean_difference": 0.05, "mean_absolute_difference_as_percent_of_the_mean_size": 16.3, "mean_absolute_difference_in_changes_between_members_as_percent_of_their_mean_size": 40.0}, "ωB97M-V against r²SCAN+rVV10": {"on_each_member's_sign": {"agree": 3, "disagree": 0}, "on_each_pair's_order": {"agree": 0, "disagree": 0, "too_close_to_tell": 3}, "mean_difference": 0.207, "mean_absolute_difference_as_percent_of_the_mean_size": 67.4, "mean_absolute_difference_in_changes_between_members_as_percent_of_their_mean_size": 60.0}, "CCSD(T) on a cluster against r²SCAN+rVV10": {"on_each_member's_sign": {"agree": 3, "disagree": 0}, "on_each_pair's_order": {"agree": 1, "disagree": 0, "too_close_to_tell": 2}, "mean_difference": 0.227, "mean_absolute_difference_as_percent_of_the_mean_size": 73.9, "mean_absolute_difference_in_changes_between_members_as_percent_of_their_mean_size": 20.0}, "RPBE against r²SCAN+rVV10": {"on_each_member's_sign": {"agree": 3, "disagree": 0}, "on_each_pair's_order": {"agree": 0, "disagree": 0, "too_close_to_tell": 3}, "mean_difference": 0.517, "mean_absolute_difference_as_percent_of_the_mean_size": 168.5, "mean_absolute_difference_in_changes_between_members_as_percent_of_their_mean_size": 120.0}}}, {"quantity": "the largest rise on the whole way from the reactants to the products, any desorption included, in eV", "methods_and_checks": ["Plane-wave PAW DFT on slabs in the DFT code, with no zero-point terms. A learned potential proposed the structures, r²SCAN+rVV10 converged them, and any other method is a single point on those. This sort of step hasn't been checked against measurements. Where 17 of our saddles' energies from the gas were set against experiments, mostly for small molecules on silicon and metals, r²SCAN+rVV10 was off by 0.38 eV on average (70% of their mean size), and too low in 16. On the same structures the error was 0.30 eV (55%) in rev-vdW-DF2, 0.28 eV (51%) in RPBE. RPBE has no dispersion term, so can put a state that dispersion binds, as it does a large adsorbed molecule, far too high. The methods' agreement is therefore also counted without it. A value “on a cluster” is a hybrid's on the slab, corrected to the named method on a cluster that is cut from it, and so isn't independent of that hybrid's."], "members": [{"member": "Si", "r²SCAN+rVV10": 0.31, "CCSD(T) on a cluster": 0.54, "HSE06-D3(BJ)": 0.33, "rev-vdW-DF2": 0.37, "RPBE": 1.0, "ωB97M-V": 0.53}, {"member": "Si₀.₅Ge₀.₅", "r²SCAN+rVV10": 0.33, "CCSD(T) on a cluster": 0.55, "HSE06-D3(BJ)": 0.34, "rev-vdW-DF2": 0.37, "RPBE": 0.96, "ωB97M-V": 0.52}, {"member": "Si₀.₇₅Ge₀.₂₅", "r²SCAN+rVV10": 0.28, "CCSD(T) on a cluster": 0.51, "HSE06-D3(BJ)": 0.29, "rev-vdW-DF2": 0.33, "RPBE": 0.97, "ωB97M-V": 0.49}], "agreement": {"margin": 0.03, "all methods but CCSD(T) on a cluster and RPBE": {"on_each_member's_sign": {"agree": 3, "disagree": 0}, "on_each_pair's_order": {"agree": 0, "disagree": 0, "too_close_to_tell": 3}}, "all methods": {"on_each_member's_sign": {"agree": 3, "disagree": 0}, "on_each_pair's_order": {"agree": 0, "disagree": 0, "too_close_to_tell": 3}}, "HSE06-D3(BJ) against r²SCAN+rVV10": {"on_each_member's_sign": {"agree": 3, "disagree": 0}, "on_each_pair's_order": {"agree": 1, "disagree": 0, "too_close_to_tell": 2}, "mean_difference": 0.0133, "mean_absolute_difference_as_percent_of_the_mean_size": 4.3, "mean_absolute_difference_in_changes_between_members_as_percent_of_their_mean_size": 20.0}, "rev-vdW-DF2 against r²SCAN+rVV10": {"on_each_member's_sign": {"agree": 3, "disagree": 0}, "on_each_pair's_order": {"agree": 1, "disagree": 0, "too_close_to_tell": 2}, "mean_difference": 0.05, "mean_absolute_difference_as_percent_of_the_mean_size": 16.3, "mean_absolute_difference_in_changes_between_members_as_percent_of_their_mean_size": 40.0}, "ωB97M-V against r²SCAN+rVV10": {"on_each_member's_sign": {"agree": 3, "disagree": 0}, "on_each_pair's_order": {"agree": 0, "disagree": 0, "too_close_to_tell": 3}, "mean_difference": 0.207, "mean_absolute_difference_as_percent_of_the_mean_size": 67.4, "mean_absolute_difference_in_changes_between_members_as_percent_of_their_mean_size": 60.0}, "CCSD(T) on a cluster against r²SCAN+rVV10": {"on_each_member's_sign": {"agree": 3, "disagree": 0}, "on_each_pair's_order": {"agree": 1, "disagree": 0, "too_close_to_tell": 2}, "mean_difference": 0.227, "mean_absolute_difference_as_percent_of_the_mean_size": 73.9, "mean_absolute_difference_in_changes_between_members_as_percent_of_their_mean_size": 20.0}, "RPBE against r²SCAN+rVV10": {"on_each_member's_sign": {"agree": 3, "disagree": 0}, "on_each_pair's_order": {"agree": 0, "disagree": 0, "too_close_to_tell": 3}, "mean_difference": 0.67, "mean_absolute_difference_as_percent_of_the_mean_size": 218.5, "mean_absolute_difference_in_changes_between_members_as_percent_of_their_mean_size": 120.0}}}, {"quantity": "the saddle's energy from the gas, in eV", "methods_and_checks": ["Plane-wave PAW DFT on slabs in the DFT code, with no zero-point terms. A learned potential proposed the structures, r²SCAN+rVV10 converged them, and any other method is a single point on those. This sort of step hasn't been checked against measurements. Where 17 of our saddles' energies from the gas were set against experiments, mostly for small molecules on silicon and metals, r²SCAN+rVV10 was off by 0.38 eV on average (70% of their mean size), and too low in 16. On the same structures the error was 0.30 eV (55%) in rev-vdW-DF2, 0.28 eV (51%) in RPBE. RPBE has no dispersion term, so can put a state that dispersion binds, as it does a large adsorbed molecule, far too high. The methods' agreement is therefore also counted without it. A value “on a cluster” is a hybrid's on the slab, corrected to the named method on a cluster that is cut from it, and so isn't independent of that hybrid's."], "members": [{"member": "Si", "r²SCAN+rVV10": 0.03, "CCSD(T) on a cluster": 0.25, "HSE06-D3(BJ)": -0.04, "rev-vdW-DF2": 0.11, "RPBE": 1.0, "ωB97M-V": 0.21}, {"member": "Si₀.₅Ge₀.₅", "r²SCAN+rVV10": 0.02, "CCSD(T) on a cluster": 0.23, "HSE06-D3(BJ)": -0.07, "rev-vdW-DF2": 0.1, "RPBE": 0.96, "ωB97M-V": 0.19}, {"member": "Si₀.₇₅Ge₀.₂₅", "r²SCAN+rVV10": 0.01, "CCSD(T) on a cluster": 0.23, "HSE06-D3(BJ)": -0.07, "rev-vdW-DF2": 0.09, "RPBE": 0.97, "ωB97M-V": 0.19}], "agreement": {"margin": 0.03, "all methods but CCSD(T) on a cluster and RPBE": {"on_each_member's_sign": {"agree": 0, "disagree": 3}, "on_each_pair's_order": {"agree": 0, "disagree": 0, "too_close_to_tell": 3}}, "all methods": {"on_each_member's_sign": {"agree": 0, "disagree": 3}, "on_each_pair's_order": {"agree": 0, "disagree": 0, "too_close_to_tell": 3}}, "HSE06-D3(BJ) against r²SCAN+rVV10": {"on_each_member's_sign": {"agree": 0, "disagree": 0, "too_close_to_tell": 3}, "on_each_pair's_order": {"agree": 0, "disagree": 0, "too_close_to_tell": 3}, "mean_difference": -0.08, "mean_absolute_difference_as_percent_of_the_mean_size": null, "mean_absolute_difference_in_changes_between_members_as_percent_of_their_mean_size": null}, "rev-vdW-DF2 against r²SCAN+rVV10": {"on_each_member's_sign": {"agree": 0, "disagree": 0, "too_close_to_tell": 3}, "on_each_pair's_order": {"agree": 0, "disagree": 0, "too_close_to_tell": 3}, "mean_difference": 0.08, "mean_absolute_difference_as_percent_of_the_mean_size": null, "mean_absolute_difference_in_changes_between_members_as_percent_of_their_mean_size": null}, "ωB97M-V against r²SCAN+rVV10": {"on_each_member's_sign": {"agree": 0, "disagree": 0, "too_close_to_tell": 3}, "on_each_pair's_order": {"agree": 0, "disagree": 0, "too_close_to_tell": 3}, "mean_difference": 0.177, "mean_absolute_difference_as_percent_of_the_mean_size": null, "mean_absolute_difference_in_changes_between_members_as_percent_of_their_mean_size": null}, "CCSD(T) on a cluster against r²SCAN+rVV10": {"on_each_member's_sign": {"agree": 0, "disagree": 0, "too_close_to_tell": 3}, "on_each_pair's_order": {"agree": 0, "disagree": 0, "too_close_to_tell": 3}, "mean_difference": 0.217, "mean_absolute_difference_as_percent_of_the_mean_size": null, "mean_absolute_difference_in_changes_between_members_as_percent_of_their_mean_size": null}, "RPBE against r²SCAN+rVV10": {"on_each_member's_sign": {"agree": 0, "disagree": 0, "too_close_to_tell": 3}, "on_each_pair's_order": {"agree": 0, "disagree": 0, "too_close_to_tell": 3}, "mean_difference": 0.957, "mean_absolute_difference_as_percent_of_the_mean_size": null, "mean_absolute_difference_in_changes_between_members_as_percent_of_their_mean_size": null}}}, {"quantity": "the adsorption energy, in eV", "methods_and_checks": ["Plane-wave PAW DFT on slabs in the DFT code, with no zero-point terms. A learned potential proposed the structures, r²SCAN+rVV10 converged them, and any other method is a single point on those. This sort of step hasn't been checked against measurements. Where 17 of our saddles' energies from the gas were set against experiments, mostly for small molecules on silicon and metals, r²SCAN+rVV10 was off by 0.38 eV on average (70% of their mean size), and too low in 16. On the same structures the error was 0.30 eV (55%) in rev-vdW-DF2, 0.28 eV (51%) in RPBE. RPBE has no dispersion term, so can put a state that dispersion binds, as it does a large adsorbed molecule, far too high. The methods' agreement is therefore also counted without it. A value “on a cluster” is a hybrid's on the slab, corrected to the named method on a cluster that is cut from it, and so isn't independent of that hybrid's."], "members": [{"member": "Si", "r²SCAN+rVV10": -0.28, "CCSD(T) on a cluster": -0.29, "HSE06-D3(BJ)": -0.37, "rev-vdW-DF2": -0.26, "RPBE": 0.15, "ωB97M-V": -0.31}, {"member": "Si₀.₅Ge₀.₅", "r²SCAN+rVV10": -0.31, "CCSD(T) on a cluster": -0.32, "HSE06-D3(BJ)": -0.41, "rev-vdW-DF2": -0.28, "RPBE": 0.15, "ωB97M-V": -0.33}, {"member": "Si₀.₇₅Ge₀.₂₅", "r²SCAN+rVV10": -0.27, "CCSD(T) on a cluster": -0.28, "HSE06-D3(BJ)": -0.36, "rev-vdW-DF2": -0.24, "RPBE": 0.16, "ωB97M-V": -0.3}], "agreement": {"margin": 0.03, "all methods but CCSD(T) on a cluster and RPBE": {"on_each_member's_sign": {"agree": 3, "disagree": 0}, "on_each_pair's_order": {"agree": 0, "disagree": 0, "too_close_to_tell": 3}}, "all methods": {"on_each_member's_sign": {"agree": 0, "disagree": 3}, "on_each_pair's_order": {"agree": 0, "disagree": 0, "too_close_to_tell": 3}}, "HSE06-D3(BJ) against r²SCAN+rVV10": {"on_each_member's_sign": {"agree": 3, "disagree": 0}, "on_each_pair's_order": {"agree": 1, "disagree": 0, "too_close_to_tell": 2}, "mean_difference": -0.0933, "mean_absolute_difference_as_percent_of_the_mean_size": 32.6, "mean_absolute_difference_in_changes_between_members_as_percent_of_their_mean_size": null}, "rev-vdW-DF2 against r²SCAN+rVV10": {"on_each_member's_sign": {"agree": 3, "disagree": 0}, "on_each_pair's_order": {"agree": 1, "disagree": 0, "too_close_to_tell": 2}, "mean_difference": 0.0267, "mean_absolute_difference_as_percent_of_the_mean_size": 9.3, "mean_absolute_difference_in_changes_between_members_as_percent_of_their_mean_size": null}, "ωB97M-V against r²SCAN+rVV10": {"on_each_member's_sign": {"agree": 3, "disagree": 0}, "on_each_pair's_order": {"agree": 0, "disagree": 0, "too_close_to_tell": 3}, "mean_difference": -0.0267, "mean_absolute_difference_as_percent_of_the_mean_size": 9.3, "mean_absolute_difference_in_changes_between_members_as_percent_of_their_mean_size": null}, "CCSD(T) on a cluster against r²SCAN+rVV10": {"on_each_member's_sign": {"agree": 3, "disagree": 0}, "on_each_pair's_order": {"agree": 1, "disagree": 0, "too_close_to_tell": 2}, "mean_difference": -0.01, "mean_absolute_difference_as_percent_of_the_mean_size": 3.5, "mean_absolute_difference_in_changes_between_members_as_percent_of_their_mean_size": null}, "RPBE against r²SCAN+rVV10": {"on_each_member's_sign": {"agree": 0, "disagree": 3}, "on_each_pair's_order": {"agree": 0, "disagree": 0, "too_close_to_tell": 3}, "mean_difference": 0.44, "mean_absolute_difference_as_percent_of_the_mean_size": 153.5, "mean_absolute_difference_in_changes_between_members_as_percent_of_their_mean_size": null}}}, {"quantity": "the reaction energy, in eV", "methods_and_checks": ["Plane-wave PAW DFT on slabs in the DFT code, with no zero-point terms. A learned potential proposed the structures, r²SCAN+rVV10 converged them, and any other method is a single point on those. This sort of step hasn't been checked against measurements. Where 17 of our saddles' energies from the gas were set against experiments, mostly for small molecules on silicon and metals, r²SCAN+rVV10 was off by 0.38 eV on average (70% of their mean size), and too low in 16. On the same structures the error was 0.30 eV (55%) in rev-vdW-DF2, 0.28 eV (51%) in RPBE. RPBE has no dispersion term, so can put a state that dispersion binds, as it does a large adsorbed molecule, far too high. The methods' agreement is therefore also counted without it. A value “on a cluster” is a hybrid's on the slab, corrected to the named method on a cluster that is cut from it, and so isn't independent of that hybrid's."], "members": [{"member": "Si", "r²SCAN+rVV10": -1.67, "CCSD(T) on a cluster": -1.63, "HSE06-D3(BJ)": -1.75, "rev-vdW-DF2": -1.31, "RPBE": -0.27, "ωB97M-V": -1.5}, {"member": "Si₀.₅Ge₀.₅", "r²SCAN+rVV10": -1.7, "CCSD(T) on a cluster": -1.66, "HSE06-D3(BJ)": -1.79, "rev-vdW-DF2": -1.34, "RPBE": -0.26, "ωB97M-V": -1.53}, {"member": "Si₀.₇₅Ge₀.₂₅", "r²SCAN+rVV10": -1.71, "CCSD(T) on a cluster": -1.63, "HSE06-D3(BJ)": -1.77, "rev-vdW-DF2": -1.36, "RPBE": -0.45, "ωB97M-V": -1.5}], "agreement": {"margin": 0.03, "all methods but CCSD(T) on a cluster and RPBE": {"on_each_member's_sign": {"agree": 3, "disagree": 0}, "on_each_pair's_order": {"agree": 0, "disagree": 0, "too_close_to_tell": 3}}, "all methods": {"on_each_member's_sign": {"agree": 3, "disagree": 0}, "on_each_pair's_order": {"agree": 0, "disagree": 0, "too_close_to_tell": 3}}, "HSE06-D3(BJ) against r²SCAN+rVV10": {"on_each_member's_sign": {"agree": 3, "disagree": 0}, "on_each_pair's_order": {"agree": 0, "disagree": 0, "too_close_to_tell": 3}, "mean_difference": -0.0767, "mean_absolute_difference_as_percent_of_the_mean_size": 4.5, "mean_absolute_difference_in_changes_between_members_as_percent_of_their_mean_size": null}, "rev-vdW-DF2 against r²SCAN+rVV10": {"on_each_member's_sign": {"agree": 3, "disagree": 0}, "on_each_pair's_order": {"agree": 1, "disagree": 0, "too_close_to_tell": 2}, "mean_difference": 0.357, "mean_absolute_difference_as_percent_of_the_mean_size": 21.1, "mean_absolute_difference_in_changes_between_members_as_percent_of_their_mean_size": null}, "ωB97M-V against r²SCAN+rVV10": {"on_each_member's_sign": {"agree": 3, "disagree": 0}, "on_each_pair's_order": {"agree": 0, "disagree": 0, "too_close_to_tell": 3}, "mean_difference": 0.183, "mean_absolute_difference_as_percent_of_the_mean_size": 10.8, "mean_absolute_difference_in_changes_between_members_as_percent_of_their_mean_size": null}, "CCSD(T) on a cluster against r²SCAN+rVV10": {"on_each_member's_sign": {"agree": 3, "disagree": 0}, "on_each_pair's_order": {"agree": 0, "disagree": 0, "too_close_to_tell": 3}, "mean_difference": 0.0533, "mean_absolute_difference_as_percent_of_the_mean_size": 3.1, "mean_absolute_difference_in_changes_between_members_as_percent_of_their_mean_size": null}, "RPBE against r²SCAN+rVV10": {"on_each_member's_sign": {"agree": 3, "disagree": 0}, "on_each_pair's_order": {"agree": 1, "disagree": 0, "too_close_to_tell": 2}, "mean_difference": 1.37, "mean_absolute_difference_as_percent_of_the_mean_size": 80.7, "mean_absolute_difference_in_changes_between_members_as_percent_of_their_mean_size": null}}}]}